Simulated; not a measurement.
{"step": "SiH3Cl* → SiH3* + Cl*", "covered_by": "N(CH3)2*, 5 in the cell, or 3.7 a nm²", "face": "Mo₃Si(110)", "about": "Part of a network of reactions for the thermal atomic layer deposition of Mo3Si on itself. The slab was cut from the crystal at rev-vdW-DF2's lattice (a = 4.891 Å), and is 6.7 Å thick, with its lowest 44% of atoms held and Si outermost. In rev-vdW-DF2 it had the lowest surface energy of 15 endings of 5 low-index faces that aren't polar, each in its smallest cell, at chemical potentials midway between those of the film's equilibria with its two neighbouring solids. In rev-vdW-DF2's tests of this slab with Cl, CO and an adatom, a finer k-mesh than the energies' moved an energy of adsorption by up to 0.008 eV (0.5%), a wider cell (where the site was the same) by 0.005 eV (0.3%), and more held layers by 0.05 eV (3.1%), where the percentages are of those energies' mean size.", "method": "Plane-wave PAW DFT in our DFT code. rev-vdW-DF2 made the structures and vibrations, from starts that learned potentials proposed, and r²SCAN+rVV10, optB88-vdW and RPBE are single points on those structures. optB88-vdW is close kin to rev-vdW-DF2, so their agreement shows little. RPBE has no dispersion, so it binds large fragments too weakly, to the slab and to each other. A star marks what is adsorbed. Energies are electronic, with no zero-point energy unless they say so. PET-MAD ran with D3 dispersion. The slab is Mo48Si24, with its lowest 32 atoms held, in a cell of 1.35 nm² by 25 Å, with a dipole correction. Its k-mesh is 2×2 shifted for structures and 3×3 shifted for energies, which are extrapolated from a Gaussian smearing of 0.2 eV. Each energy had a search for lower electronic states. rev-vdW-DF2's also tested for a magnet, and the other methods have spin only where it found one. In a bond or a structure the slab's atoms are marked (s) and the layer's (l), and z is from the slab's highest atom under the layer alone. Atoms count as bonded within 1.22 times the sum of their covalent radii plus 0.1 Å, and hollows of different stacking aren't told apart. Wavenumbers are with the slab held still, so by the reduced mass the stretch of a bond to one of its atoms is too low, by up to about half where that atom is much the lighter. The layer is held still too, so the stretch of a heavy atom's bond to one of its light atoms can be several times too low. The layer's copies are spectators, and whatever the equation names is added to them. Every structure has that same count, which stay whole on the slab but are arranged anew, and its energy is taken against the layer alone, as its own search arranged it, which needn't be the lowest way. What is added can squeeze the spectators into the rest of a small cell, which can cost more than on a wide face at this coverage. Only a metal atom that is added, bare or in a complex, may bond to spectators, and not if one of its ligands is their like. Any other bond to one counts as another species, and so as another step. Whether such a layer would form, or last at a process's temperature, isn't tested here. Each reactant and product is at its lowest found, in a cell of its own with the whole layer. But SiH3Cl* was sought by landing the free molecule, so a lower form may lie behind a barrier. A path may pass through such a form, and the values still count from the given one.", "the_layer_alone_in_rev-vdW-DF2": {"copies_by_their_bonds": {"N to 1 Mo and 1 Si": 3, "N to 1 Si": 2}}, "search": "The learned potential PET-MAD began 18 scans and 40 guesses with the bonds half made, tried tops in 80 further arrangements of the spectators, and refined the lowest. DFT tried 2 of its lowest paths, and a lower one may exist. Moves between sites, of the spectators too, are taken to be faster than the step.", "known_errors": ["Against 15 barriers of small molecules on Ru, Rh, Ir and NiAl, derived from measurements (three are those of functionals that match molecular beams, one of them RPBE), the mean absolute error was 0.41 eV (46% of the mean size) in rev-vdW-DF2, 0.50 (55%) in r²SCAN+rVV10, 0.35 (39%) in optB88-vdW and 0.16 (18%) in RPBE. On average rev-vdW-DF2 put the 7 from the gas 0.56 eV (77%) too low, the 5 splittings on the surface 0.29 eV (31%) too low and the 3 recombinations 0.28 eV (22%) too high. In rev-vdW-DF2, 29 differences between them of over 0.2 eV (0.87 on average) were 58% off, and 86% had the right sign. So rev-vdW-DF2 missed our pass mark (0.2 eV and 25%, with differences under 50% off and 85% right in sign). RPBE met it. Trends between faces are barely tested. No measured case had a halogen, a precursor or a large ligand, or was on Mo or a silicide.", "That check is of clean faces. Among spectators only two values were checked, water's binding among O on Ru and CO's barrier to burning among O on Rh (with 0.44 of a layer, against the measured 0.5), and the mean absolute error was 0.18 eV (20% of the mean size) in rev-vdW-DF2, 0.33 (37%) in r²SCAN+rVV10, 0.18 (21%) in optB88-vdW and 0.27 (30%) in RPBE. These are too few for a pass.", "A lower arrangement may exist. A fragment that is no step's reactant has seldom had such a start.", "Of 161 random states and tops on covered faces, a search twice as long from another seed found one lower by over 0.1 eV for 29 (18%), by 1.12 eV at most, and only a higher one for 25. It found one for 1 of the 2 that had none.", "In 14 random cases with no spin in the narrower cells, VASP's r²SCAN+rVV10 gave the saddles' heights over their two ends within 0.008 eV of this program's on average (1.0% of their mean size), and 0.04 eV at worst."], "outcome": "The top is a saddle that was converged on DFT's forces, with a negative curvature along its mode. DFT relaxations from its two sides gave the structures before and after it. Those could stop at 0.05 eV/Å, so either may be a shelf and no true minimum.", "top_above_the_reactants_eV": {"covered": {"rev-vdW-DF2": 0.42, "r²SCAN+rVV10": 0.43, "optB88-vdW": 0.47, "RPBE": 0.66, "range": "0.24 eV, 48% of their mean size (0.05 eV without RPBE)"}, "clean": {"rev-vdW-DF2": 0.22, "r²SCAN+rVV10": 0.23, "optB88-vdW": 0.24, "RPBE": 0.29}}, "top_above_the_free_molecule_eV": {"covered": {"rev-vdW-DF2": -0.83, "r²SCAN+rVV10": -1.01, "optB88-vdW": -0.74, "RPBE": 0.36, "range": "1.37 eV, 186% of their mean size (0.27 eV without RPBE)", "signs": "differ, but only by RPBE's"}, "clean": {"rev-vdW-DF2": -1.36, "r²SCAN+rVV10": -1.46, "optB88-vdW": -1.19, "RPBE": -0.61}}, "top_above_the_products_eV": {"covered": {"rev-vdW-DF2": 0.16, "r²SCAN+rVV10": 0.08, "optB88-vdW": 0.23, "RPBE": -0.29, "range": "0.52 eV, 274% of their mean size (0.15 eV without RPBE)"}, "clean": {"rev-vdW-DF2": 0.13, "r²SCAN+rVV10": 0.14, "optB88-vdW": 0.11, "RPBE": 0.05}}, "reaction_energy_eV": {"covered": {"rev-vdW-DF2": 0.26, "r²SCAN+rVV10": 0.35, "optB88-vdW": 0.24, "RPBE": 0.95, "range": "0.71 eV, 158% of their mean size (0.11 eV without RPBE)", "signs": "agree"}, "clean": {"rev-vdW-DF2": 0.08, "r²SCAN+rVV10": 0.09, "optB88-vdW": 0.13, "RPBE": 0.23}}, "rise_of_the_top_from_the_clean_face_eV": {"rev-vdW-DF2": 0.53, "r²SCAN+rVV10": 0.45, "optB88-vdW": 0.45, "RPBE": 0.97, "range": "0.52 eV, 87% of their mean size (0.08 eV without RPBE)", "signs": "agree"}, "entrance": "PET-MAD pressed the molecule through the layer onto the slab and lifted it off in several ways, and DFT relaxed only the highest point of the lowest one or two, with the height of its centre held and springs that keep its bonds from stretching far, which can raise it. A point whose layer then moved by over 0.8 Å is passed over, so the easiest way in may be lower. It lay 4.5 Å from the slab, and at -0.09 eV against the free molecule in rev-vdW-DF2. So no clear barrier over the gas was seen, but the potential may hide one further in. The layer moved by up to 0.7 Å in that relaxation, so a point further in may lie higher.", "rates": {"about": "By transition-state theory, at kT/h over the highest in free energy of the top and the two sides, with no tunnelling, diffusion or count of equivalent paths. Where two fragments meet, a constant is per site, and is to be multiplied by both coverages. The adsorbate's atoms vibrate harmonically on a rigid slab, with imaginary modes and those under 50 cm⁻¹ raised to that, which understates the entropy of what is loosely bound. They leave out the layer's own vibrations and the entropy of its arrangements.", "°C": [200, 300, 400], "forward": {"rev-vdW-DF2_zero_point_change_to_the_top_eV": -0.04, "rev-vdW-DF2_prefactor_over_the_top_at_300_°C_per_s": "3.6e+12", "log10_rate_constant_per_s": {"rev-vdW-DF2": [8.4, 9.2, 9.7], "r²SCAN+rVV10": [8.3, 9.1, 9.6], "optB88-vdW": [7.9, 8.8, 9.4], "RPBE": [3.3, 5.1, 6.4], "range": [5.1, 4.1, 3.3], "range_without_RPBE": [0.5, 0.4, 0.3]}}, "backward": {"rev-vdW-DF2_zero_point_change_to_the_top_eV": -0.01, "rev-vdW-DF2_prefactor_over_the_top_at_300_°C_per_s": "2.1e+12", "log10_rate_constant_per_s": {"rev-vdW-DF2": [10.7, 11.0, 11.2], "r²SCAN+rVV10": [11.6, 11.7, 11.8], "optB88-vdW": [10.0, 10.4, 10.7], "RPBE": [13.0, 13.1, 13.1], "range": [3.0, 2.7, 2.4], "range_without_RPBE": [1.6, 1.3, 1.1]}}, "from_the_gas": {"about": "Of an ideal gas that is trapped at every collision, and then either leaves or takes this step, on 15 sites a nm². It assumes a free way to where the path begins, which may be a ready hole in the layer, so the real chance may be orders of magnitude lower.", "collisions_per_site_and_s_at_10_Pa": [9900.0, 9000.0, 8300.0], "log10_chance_per_collision_if_the_way_in_is_free": {"rev-vdW-DF2": [0.0, 0.0, 0.0], "r²SCAN+rVV10": [0.0, 0.0, 0.0], "optB88-vdW": [0.0, 0.0, -0.1], "RPBE": [-11.2, -9.8, -8.8], "range": [11.2, 9.8, 8.8], "range_without_RPBE": [0.0, 0.0, 0.1]}}}, "in_rev-vdW-DF2": {"apart": {"SiH3Cl*": "Si to 2 Mo and 2 Si; H to 1 Mo (×2)", "Cl*": "Cl to 1 Mo", "SiH3*": "Si to 2 Mo and 2 Si; H to 1 Mo"}, "along_the_path": {"before": {"eV_against_the_top_on_the_structures_mesh": -0.31, "parting_Si1–Cl5_Å": 2.15, "bonded": "Si to 2 Mo and 2 Si; H to 1 Mo (×2)"}, "top": {"eV_against_the_top_on_the_structures_mesh": 0.0, "parting_Si1–Cl5_Å": 2.66, "bonded": "Si to 2 Mo and 2 Si; H to 1 Mo (×2); Cl to 1 Si"}, "after": {"eV_against_the_top_on_the_structures_mesh": -0.05, "parting_Si1–Cl5_Å": 3.2, "bonded": "Si to 2 Mo and 2 Si; H to 1 Mo (×2); Cl to 1 Si"}}, "at_the_top": {"bonds_to_the_slab_Å": {"Si1–Si(s)": [2.45, 2.75], "Si1–Mo(s)": [2.5, 2.53], "H2–Mo(s)": [1.83], "H3–Mo(s)": [1.81], "Cl5–Si(s)": [2.35]}, "own_bonds_Å": {"Si1–H2": 1.69, "Si1–H3": 1.73, "Si1–H4": 1.49, "Si1–Cl5": 2.66}, "bader_charge_e": -0.83, "bader_charges_e": {"Si1": 1.49, "H2": -0.52, "H3": -0.48, "H4": -0.62, "Cl5": -0.69}, "work_function_eV": {"the_layer_alone": 3.42, "with_it": 3.71}, "wavenumbers_cm-1": "81i 112 145 205 215 334 559 605 621 677 1047 1163 1532 1569 2152", "to_the_nearest_spectators_Å": ["Cl5–H(l) 2.62", "Si1–H(l) 2.87", "Cl5–H(l) 2.93"], "structure_Å": "Si1 0.00 0.00 1.27; H2 0.80 -1.48 1.14; H3 -0.32 1.69 1.15; H4 -0.43 -0.12 2.69; Cl5 2.39 0.74 2.19; Mo(s) 0.65 -1.45 -0.69; Mo(s) -0.19 1.58 -0.65; Si(s) -1.84 -0.63 -0.21; Si(s) 2.24 0.72 -0.16; H(l) 3.08 3.14 2.97; H(l) -1.25 -2.57 1.58; H(l) 3.35 -2.03 2.11"}}, "notes": ["Where a top lies below the reactants or the products, the barrier is only the rise to the higher of those."], "doubts": ["Some of these results are doubtful; see the notes after them."], "notes_on_the_results": {"doubts": ["In rev-vdW-DF2 1 of 5 starts of SiH3Cl* didn't stay as they were. The lowest of those bonded to a spectator, or changed or pushed off one, 0.46 eV above the given state."]}, "run_times": ["a search for a fragment's layers with the learned potential PET-MAD (162 atoms): 3,865 s on 16 vCPUs (AMD EPYC).", "anneals by molecular dynamics, and relaxations with a learned potential, and not DFT (117 atoms): 123 s on one shared H100.", "relaxations with a learned potential, and not DFT (117 atoms): 2 s on one shared H100.", "rev-vdW-DF2 relaxation of a slab in our DFT code, 5 runs (117 atoms): 153 to 322 s each on 16 vCPUs (AMD EPYC, Intel Xeon).", "rev-vdW-DF2 single point on a slab in our DFT code, with a search for lower electronic states, 3 runs (117 to 122 atoms): 30 to 553 s each on 16 vCPUs (AMD EPYC, Intel Xeon).", "a search for a fragment's poses with the learned potential PET-MAD (77 atoms): 253 s on 16 vCPUs (AMD EPYC).", "a search for a step's saddles with the learned potential PET-MAD, 2 runs (77 to 122 atoms): 571 to 1,539 s each on 16 vCPUs (AMD EPYC, Intel Xeon).", "a search for a fragment's poses among spectators with the learned potential PET-MAD (122 atoms): 1,241 s on 16 vCPUs (AMD EPYC).", "rev-vdW-DF2 search for a saddle and its ends in our DFT code, with the learned potential PET-MAD choosing the steps (122 atoms): 542 s on 16 vCPUs (AMD EPYC).", "r²SCAN+rVV10 single point on a slab in our DFT code, with a search for lower electronic states, 2 runs (117 to 122 atoms): 160 to 213 s each on 16 vCPUs (AMD EPYC).", "optB88-vdW single point on a slab in our DFT code, with a search for lower electronic states, 2 runs (117 to 122 atoms): 75 to 85 s each on 16 vCPUs (AMD EPYC).", "RPBE single point on a slab in our DFT code, with a search for lower electronic states, 2 runs (117 to 122 atoms): 63 to 138 s each on 16 vCPUs (AMD EPYC, Intel Xeon).", "rev-vdW-DF2 force constants of an adsorbate by finite differences in our DFT code (122 atoms): 732 s on 16 vCPUs (Intel Xeon)."]}